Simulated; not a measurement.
{"formula": "Rb2PBr5", "space_group": "I4mm", "property": "electric field gradients and quadrupole couplings", "method": {"name": "r²SCAN+rVV10", "program": "dft", "known_error": "In our tests on 74 crystals, 83 quadrupole couplings of various elements lay typically 10% from the measured ones, and within 25% four times in five, though small ones can be far off."}, "notes": ["The gradients are for atoms at rest. Vzz is the tensor's principal value of largest size. A coupling is the size of eQVzz/h, for the isotope's tabulated quadrupole moment Q (Stone, IAEA, INDC(NDS)-0833, 2021). A site's number counts its element's sites in the structure's order.", "The remaining notes are on the crystal's structure and ground state.", "The gap of a halide in r²SCAN+rVV10 is typically 25 to 35% too narrow, by our tests."], "caution": "Some of these results are doubtful; see the notes after them.", "structure": {"cell": {"a": 7.698, "c": 9.228}, "sites": [["Rb", "4b", 0, 0.5, 0], ["P", "2a", 0, 0, 0.2373], ["Br", "2a", 0, 0, 0.9942], ["Br", "8c", 0.2377, 0.2377, 0.25]], "relaxed_in": "r²SCAN+rVV10", "starting_structure": "a calculated one from the Alexandria database"}, "values": {"sites": {"Rb": {"Vzz_1e21_V_per_m2": -0.9, "asymmetry": 0.82, "isotope": "87Rb", "quadrupole_coupling_size_MHz": 2.9, "highest_NQR_line_MHz": 1.61}, "P": {"Vzz_1e21_V_per_m2": -4.12, "asymmetry": 0.0}, "Br1": {"Vzz_1e21_V_per_m2": 62.3, "asymmetry": 0.0, "Vzz_axis": "along c (towards a neighbouring P)", "isotope": "79Br", "quadrupole_coupling_size_MHz": 465, "highest_NQR_line_MHz": 233}, "Br2": {"Vzz_1e21_V_per_m2": 29.8, "asymmetry": 0.05, "Vzz_axis": "at right angles to c (towards a neighbouring P)", "isotope": "79Br", "quadrupole_coupling_size_MHz": 222, "highest_NQR_line_MHz": 111}}}, "ground_state": {"method": "r²SCAN+rVV10", "program": "dft", "energy_above_hull_meV_per_atom": 27, "magnetic_order": "none"}, "notes_on_the_results": {"notes": ["By Löwdin's projections, Br1's p orbital along the axis of Vzz holds 1.32 electrons, and the two across it 1.93 each on average; Br2's p orbital along the axis of Vzz holds 1.61 electrons, and the two across it 1.94 each on average. These counts move charge from anions to cations, so they compare only between sites with like neighbours, and to about 0.03 electron. In our tests such counts followed large changes of a gradient, but not always those of about 10%.", "Where the asymmetry is near 1, Vzz's sign and axis say little."]}, "run_times": {"this_property": ["r²SCAN+rVV10 single point with electric field gradients (8 atoms, 144 k-points): 26 s on 4 vCPUs (Intel Xeon).", "r²SCAN+rVV10 single point (8 atoms, 144 k-points): 25 s on 4 vCPUs (Intel Xeon).", "Together these used 3.4 vCPU-minutes."]}}